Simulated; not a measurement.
{"formula": "ScHf2NiIr2Al3", "space_group": "Amm2", "property": "surface energy and work function", "of": {"face": "(0 1 1)", "terminations": ["Al, with HfNiAl at 1.55 Å, Al at 3.11 Å and Ir at 3.57 Å beneath it as cut", "Ir, with Sc at 0.44 Å beneath it as cut"]}, "method": {"name": "r²SCAN on a slab", "program": "dft", "known_error": "In our r²SCAN tests, work functions were 0.2 eV too low on average and up to 0.7 (37 faces of 16 crystals), and five elements' mean surface energies within 21% of measurement; compounds' are untested."}, "notes": ["The slab has no spin, so any moment that Ni would take up at the face is left out.", "The surface stress is rough: in our test on one face of a metal, it went from 0.8 to 1.9 N/m with the mesh and the thickness.", "The slab's two sides differ, so its energy and stress are their means, and any pair of numbers is in the order of the terminations.", "The slab is bare and stoichiometric. A learned potential (PET-OMat) chose its cut and starting positions, from which r²SCAN relaxed it, with its middle held. A reconstruction may have been missed, and no other thickness was tried.", "The values leave out spin–orbit coupling."], "values": {"mean_surface_energy_J_per_m2": 2.05, "work_function_eV": [4.13, 3.67], "mean_tensile_surface_stress_averaged_over_directions_N_per_m": 0.8, "outer_atoms_move_out_from_slab_middle_A": [{"Al": -0.29}, {"Ir": -0.21}]}, "structure": {"cell": {"a": 3.359, "b": 12.356, "c": 7.141}, "sites": [["Sc", "2a", 0, 0, 0], ["Hf", "4d", 0, 0.2012, 0.3957], ["Ni", "2a", 0, 0, 0.5895], ["Ir", "4e", 0.5, 0.1696, 0.0988], ["Al", "2b", 0.5, 0, 0.343], ["Al", "4e", 0.5, 0.123, 0.7222]], "relaxed_in": "r²SCAN", "starting_structure": "a calculated one from the Open Quantum Materials Database", "slab": {"atoms": 27, "thickness_A": 18.5, "surface_cell": {"a": 3.36, "b": 7.14, "gamma": 90.0}}}, "ground_state": {"method": "r²SCAN", "program": "dft", "energy_above_hull_meV_per_atom": 28, "magnetic_order": "none"}, "notes_on_the_results": {"notes": ["The cut breaks 16.7 Sc–Al (3.01 Å), 12.5 Ir–Al (2.71 to 2.75 Å), 8.3 Hf–Al (3.01 Å), 8.3 Hf–Ir (2.73 Å) and 4.2 Sc–Ni (2.93 Å) bonds per nm², for the two new faces together.", "Another cut of this face gives 2.11 J/m², as the mean of its two sides."]}, "run_times": {"this_property": ["The learned potential PET-OMat, first guess at the structure, which DFT may not use (9 atoms): 10 s on 4 vCPUs (AMD EPYC).", "The learned potential PET-OMat, screening and relaxations of candidate slabs, 3 runs (at most 112 atoms): from 62 s (1 face) to 4.4 min (12 faces) on 16 vCPUs (AMD EPYC), summing to 6.5 min.", "r²SCAN relaxation in a fixed cell, 5 runs (cell with vacuum): from 59 s (27 atoms, 66 k-points, 5 steps) to 4.2 min (54 atoms, 33 k-points, 6 steps) on 16 vCPUs, summing to 13 min.", "r²SCAN single point, 10 runs: from 27 s (9 atoms, 1,496 k-points) to 4.8 min (54 atoms, 68 k-points, cell with vacuum) on 16 vCPUs, summing to 17 min.", "Together these used 9.7 vCPU-hours.", "These runs were for 5 cuts of its faces together."]}}